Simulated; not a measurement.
{"formula": "C6H12MnN8O2", "space_group": "C2/c", "property": "electric field gradients and quadrupole couplings", "method": {"name": "r²SCAN+rVV10", "program": "dft", "known_error": "In our tests on 74 crystals, none a known magnet or with a U, 83 quadrupole couplings lay typically 10% from the measured ones, but small ones can be far off, and in four salts with nearly degenerate d orbitals Fe's Mössbauer splittings were mostly 1.6 to 3 times too large."}, "notes": ["The gradients are for atoms at rest. Vzz is the tensor's principal value of largest size. A coupling is the size of eQVzz/h, for the isotope's tabulated quadrupole moment Q (Stone, IAEA, INDC(NDS)-0833, 2021). A site's number counts its element's sites in the structure's order.", "The gradients are those of the magnetic state, whose order, uneven filling of the orbitals or slight distortion can give a site a gradient or an asymmetry that the structure's symmetry forbids. Where it makes a site's atoms differ, the largest is given. An NQR line leaves out the hyperfine field of that order, which would split it.", "Our tests had no ²H, and no ¹⁴N in a molecule. Where water or a CH₃, NH₃ or NH₄ group turns, a measured coupling is an average, and can be far smaller.", "The remaining notes are on the crystal's structure and ground state.", "r²SCAN makes azides too stable beside N₂. So an azide can seem stable though the real one would release energy by giving off N₂.", "Without a U, the gap in r²SCAN+rVV10 of a compound with moments on an open d shell can be several times too narrow.", "r²SCAN+rVV10 can choose the wrong magnetic order, or give one to a crystal that really has none."], "values": {"sites": {"Mn": {"Vzz_1e21_V_per_m2": -2.22, "asymmetry": 0.36, "Vzz_axis": "towards a neighbouring O", "isotope": "55Mn", "quadrupole_coupling_size_MHz": 17.7, "highest_NQR_line_MHz": 5.18}, "C1": {"Vzz_1e21_V_per_m2": 2.65, "asymmetry": 0.7}, "C2": {"Vzz_1e21_V_per_m2": 3.01, "asymmetry": 0.55}, "C3": {"Vzz_1e21_V_per_m2": 0.89, "asymmetry": 0.64}, "O": {"Vzz_1e21_V_per_m2": -13.2, "asymmetry": 0.72, "isotope": "17O", "quadrupole_coupling_size_MHz": 8.16, "highest_NQR_line_MHz": 2.26}, "N1": {"Vzz_1e21_V_per_m2": -9.42, "asymmetry": 0.39, "isotope": "14N", "quadrupole_coupling_size_MHz": 4.66, "highest_NQR_line_MHz": 3.95}, "N2": {"Vzz_1e21_V_per_m2": 3.72, "asymmetry": 0.44, "isotope": "14N", "quadrupole_coupling_size_MHz": 1.84, "highest_NQR_line_MHz": 1.58}, "N3": {"Vzz_1e21_V_per_m2": -0.86, "asymmetry": 0.15, "isotope": "14N", "quadrupole_coupling_size_MHz": 0.425, "highest_NQR_line_MHz": 0.335}, "N4": {"Vzz_1e21_V_per_m2": 4.94, "asymmetry": 0.24, "isotope": "14N", "quadrupole_coupling_size_MHz": 2.44, "highest_NQR_line_MHz": 1.98}, "H1": {"Vzz_1e21_V_per_m2": 2.83, "asymmetry": 0.03, "isotope": "2H", "quadrupole_coupling_size_MHz": 0.196, "highest_NQR_line_MHz": 0.148}, "H2": {"Vzz_1e21_V_per_m2": 2.77, "asymmetry": 0.07, "isotope": "2H", "quadrupole_coupling_size_MHz": 0.191, "highest_NQR_line_MHz": 0.147}, "H3": {"Vzz_1e21_V_per_m2": 2.7, "asymmetry": 0.04, "isotope": "2H", "quadrupole_coupling_size_MHz": 0.186, "highest_NQR_line_MHz": 0.141}, "H4": {"Vzz_1e21_V_per_m2": 2.85, "asymmetry": 0.05, "isotope": "2H", "quadrupole_coupling_size_MHz": 0.197, "highest_NQR_line_MHz": 0.15}, "H5": {"Vzz_1e21_V_per_m2": 2.88, "asymmetry": 0.17, "isotope": "2H", "quadrupole_coupling_size_MHz": 0.199, "highest_NQR_line_MHz": 0.158}, "H6": {"Vzz_1e21_V_per_m2": 3.37, "asymmetry": 0.14, "isotope": "2H", "quadrupole_coupling_size_MHz": 0.233, "highest_NQR_line_MHz": 0.182}}}, "structure": {"cell": {"a": 20.08, "b": 7.635, "c": 7.156, "beta": 92.66}, "sites": [["Mn", "4c", 0.25, 0.25, 0], ["C", "8f", 0.0315, 0.1973, 0.7932], ["C", "8f", 0.0325, 0.1036, 0.2922], ["C", "8f", 0.0693, 0.2695, 0.3323], ["O", "8f", 0.1757, 0.064, 0.0626], ["N", "8f", 0.0629, 0.0472, 0.835], ["N", "8f", 0.1824, 0.4668, 0.0641], ["N", "8f", 0.1964, 0.4001, 0.6365], ["N", "8f", 0.2093, 0.265, 0.7097], ["H", "8f", 0.0387, 0.364, 0.4045], ["H", "8f", 0.0582, 0.3175, 0.8293], ["H", "8f", 0.0846, 0.3307, 0.2026], ["H", "8f", 0.1147, 0.2439, 0.4165], ["H", "8f", 0.1368, 0.0513, 0.9727], ["H", "8f", 0.1875, 0.0532, 0.6102]], "relaxed_in": "r²SCAN+rVV10", "starting_structure": "a measured one from the Crystallography Open Database"}, "ground_state": {"method": "r²SCAN+rVV10", "program": "dft", "energy_above_hull_meV_per_atom": 247, "magnetic_order": "antiferromagnetic"}, "notes_on_the_results": {"notes": ["By Löwdin's projections, Mn's d orbitals hold 5.22 electrons, and dxy + dx²−y² − (dxz + dyz)/2 − dz² is −0.01, with z along the axis of Vzz. These counts move charge from anions to cations, so they compare only between sites with like neighbours, and to about 0.03 electron. A positive imbalance makes Vzz more positive, but uneven p orbitals, which aren't counted, often outweigh it.", "The remaining notes are on the crystal's structure and ground state.", "Its volume ends 7% smaller than in the measured structure from which it began. The calculation leaves out thermal and zero-point expansion."]}, "run_times": {"this_property": ["r²SCAN+rVV10 single point with electric field gradients (58 atoms, 72 k-points, spin-polarised): 77 s on 16 vCPUs (AMD EPYC).", "r²SCAN+rVV10 single point (58 atoms, 72 k-points, spin-polarised): 94 s on 16 vCPUs (AMD EPYC).", "Together these used 46 vCPU-minutes."]}}